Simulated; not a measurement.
{"formula": "C2H5NO", "space_group": "R3c", "property": "refractive index and optical absorption", "method": {"name": "r²SCAN+rVV10 by independent particles, moved to HSE06's gap, without excitons, local fields, phonons or spin–orbit coupling", "program": "dft", "known_error": "In our tests on three crystals of molecules or rare-gas atoms the refractive index was 6 to 9% too high, partly because their relaxed cells are denser than the measured ones."}, "notes": ["The onsets rest on HSE06's gap, which is too narrow in such crystals, and leave out excitons, which lower a real edge and so take back much of that error, or reverse it. In our two tests, that gap lay 0.3 and 0.4 eV above the measured edge of absorption.", "The remaining notes are on the crystal's structure and ground state.", "In a crystal of molecules, the gap in r²SCAN+rVV10 was typically 35 to 45% narrower than by G₀W₀ in our tests."], "structure": {"cell": {"a": 11.392, "c": 12.476}, "sites": [["C", "18b", 0.0066, 0.3435, 0], ["C", "18b", 0.0131, 0.1999, 0.3358], ["H", "18b", 0.0921, 0.5154, 0.2653], ["H", "18b", 0.1105, 0.5621, 1.0036], ["H", "18b", 0.1795, 0.4254, 0.2478], ["H", "18b", 0.1788, 0.0413, 0.4045], ["H", "18b", 0.1762, 0.034, 0.2628], ["O", "18b", 0.0911, 0.4269, 0.7094], ["N", "18b", -0.0024, 0.2322, 0.6145]], "relaxed_in": "r²SCAN+rVV10", "starting_structure": "a measured one from the Crystallography Open Database"}, "values": {"refractive_index_at_long_wavelengths": 1.54, "electronic_permittivity": 2.38, "refractive_index_at_589_nm": 1.56, "refractive_index_at_589_nm_by_polarisation": {"across c": 1.58, "along c": 1.5}, "birefringence_at_long_wavelengths": 0.076, "birefringence_at_589_nm": 0.08, "abbe_number": 56, "onset_of_direct_absorption_at_1_per_μm_eV": 6.91, "onset_above_band_gap_eV": 0.3, "onset_of_direct_absorption_at_10_per_μm_eV": 7.0, "direct_absorption_at_589_nm_per_μm": 0, "efficiency_of_an_ideal_solar_cell_0.5_μm_thick_by_direct_absorption_percent": 0.0}, "ground_state": {"method": "r²SCAN+rVV10", "program": "dft", "energy_above_hull_meV_per_atom": 61, "magnetic_order": "none"}, "notes_on_the_results": {"notes": ["Every transition is moved up by 1.28 eV, which makes the least direct gap 6.61 eV, as in HSE06. That is also its band gap.", "The transition across r²SCAN+rVV10's least direct gap, at Γ, is weak: its Kane energy 2|p|²/m is 0.03 eV, as a mean over polarisations (0.05 across c and 0.00 along c). That is summed over the 2 transitions within about 0.03 eV of the lowest. The first transition at that point whose mean Kane energy is 1 eV or more lies 0.33 eV higher.", "The polarisations' onsets lie close together: their spread, from where one reaches 1 per μm to where all do, is 0.05 eV.", "Up to 14 eV, the mean ε₂, smoothed by 0.1 eV, has peaks of 3.2 at 7.7 eV and 3.9 at 10.0 eV.", "The remaining notes are on the crystal's structure and ground state.", "Its volume ends 10% smaller and its cell's c ends 8% shorter than in the measured structure from which it began. The calculation leaves out thermal and zero-point expansion."]}, "run_times": {"this_property": ["HSE06 single point with band energies (54 atoms, 3×3×3 k-mesh, bands at 3 k-points): 45 s on 16 vCPUs (AMD EPYC).", "r²SCAN+rVV10 single point with independent-particle optics (54 atoms, 54 k-points, 193 bands, k·p interpolation between the k-points): 47 s on 16 vCPUs (AMD EPYC).", "r²SCAN+rVV10 single point with independent-particle optics (54 atoms, 54 k-points, 1 k-point for the optics, 84 empty bands): 21 s on 16 vCPUs (AMD EPYC).", "Together these used 30 vCPU-minutes."]}}